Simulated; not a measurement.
{"formula": "Hg2AsCl2", "space_group": "C2/m", "property": "Bader charges", "method": {"name": "r²SCAN+rVV10, with Bader's analysis of the density", "program": "our DFT code", "known_error": "In our tests on over 100 crystals, our DFT code's and VASP's mean charges of an element differed by 0.01 e in the median, and by about 0.3 e at most, in perchlorates, where our DFT code's match a calculation with all the electrons."}, "notes": ["Sites are numbered by element in the order of the structure's list, and are given only where an element's atoms differ by 0.05 e or more.", "A Bader charge is not an oxidation state: in a salt it's usually smaller, and in an alloy it also counts how the atoms share the space.", "Our own script averages the atoms' charges, and gives any maximum of the density on a bond between two like atoms of a non-metal or metalloid to those atoms.", "The values leave out spin–orbit coupling.", "The remaining notes are on the crystal's structure and ground state.", "A measured crystal that otherwise matches it is reported with a distortion to a lower symmetry, which the calculated one lacks.", "The gap in r²SCAN+rVV10 is typically 20 to 30% too narrow, by our tests."], "structure": {"cell": {"a": 8.849, "b": 8.204, "c": 7.829, "beta": 117.08}, "sites": [["Hg", "4e", 0.25, 0.25, 0], ["Hg", "4i", 0.2073, 0, 0.4429], ["As", "4i", 0.1507, 0, 0.1004], ["Cl", "4h", 0, 0.2255, 0.5], ["Cl", "4i", 0.3916, 0, 0.7853]], "relaxed_in": "r²SCAN+rVV10", "starting_structure": "a calculated one from the Alexandria database"}, "values": {"mean_charges_e": {"Hg": 0.54, "As": 0.08, "Cl": -0.58}, "charges_of_unlike_sites_e": {"Hg1": 0.41, "Hg2": 0.67, "Cl1": -0.62, "Cl2": -0.54}, "mean_basin_volumes_Å3": {"Hg": 24.8, "As": 22.2, "Cl": 27.4}}, "ground_state": {"method": "r²SCAN+rVV10", "program": "our DFT code", "energy_above_hull_meV_per_atom": 0, "magnetic_order": "none"}, "run_times": {"this_property": ["Our DFT code, r²SCAN+rVV10 single point with Bader charges (10 atoms, 144 k-points): 46 s on 4 vCPUs (Intel Xeon)."]}}